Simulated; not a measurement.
{"formula": "Ca3AsP", "space_group": "C2/c", "property": "Bader charges", "method": {"name": "r²SCAN+rVV10, with Bader's analysis of the density", "program": "our DFT code", "known_error": "In our tests on over 100 crystals, our DFT code's and VASP's mean charges of an element differed by 0.01 e in the median, and by about 0.3 e at most, in perchlorates, where our DFT code's match a calculation with all the electrons."}, "notes": ["A Bader charge is not an oxidation state: in a salt it's usually smaller, and in an alloy it also counts how the atoms share the space.", "Our own script averages the atoms' charges, and gives any maximum of the density on a bond between two like atoms of a non-metal or metalloid to those atoms.", "The remaining notes are on the crystal's structure and ground state.", "The gap in r²SCAN+rVV10 is typically 20 to 30% too narrow, by our tests."], "values": {"mean_charges_e": {"Ca": 1.41, "As": -2.09, "P": -2.13}, "mean_basin_volumes_Å3": {"Ca": 16.1, "As": 49.5, "P": 46.2}}, "structure": {"cell": {"a": 14.839, "b": 10.415, "c": 7.48, "beta": 94.96}, "sites": [["Ca", "8f", 0.0839, 0.1313, 0.1084], ["Ca", "8f", 0.1187, 0.4657, 0.9621], ["Ca", "8f", 0.181, 0.1611, 0.6348], ["As", "4e", 0, 0.3577, 0.25], ["As", "4e", 0, 0.8913, 0.25], ["P", "8f", 0.2466, 0.4108, 0.7067]], "relaxed_in": "r²SCAN+rVV10", "starting_structure": "a calculated one from the Alexandria database"}, "ground_state": {"method": "r²SCAN+rVV10", "program": "our DFT code", "energy_above_hull_meV_per_atom": 107, "magnetic_order": "none"}, "notes_on_the_results": {"notes": ["The remaining notes are on the crystal's structure and ground state.", "Another structure of this formula, one from Alexandria in space group P2_1/c, lies 71 meV per atom below the crystal."]}, "run_times": {"this_property": ["Our DFT code, r²SCAN+rVV10 single point with Bader charges (20 atoms, 64 k-points): 19 s on 16 vCPUs (AMD EPYC)."]}}